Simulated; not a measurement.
{"formula": "Fe3Ni", "space_group": "P2/m", "property": "relaxed structure and formation energy", "method": {"name": "r²SCAN", "program": "dft", "known_error": "On magnetic metals in our tests, it missed measured formation enthalpies by 0.08 eV per atom and volumes by 2% on average. Its competing phases and elements may have used any of our builds. Put on one zero, their energies agreed within 0.13 meV per atom in nine of ten, but about one magnetic run in fifty ended in another state."}, "notes": ["A learned potential took the relaxation's first steps, and DFT finished it. No distortion of lower symmetry was looked for, except any that an order of spins or orbitals brings, so the crystal may be unstable against one.", "The hull is built from a list of measured and predicted phases of these elements, in the same method. Most of those were relaxed by a learned potential and then loosely by DFT, which in a few left the potential's cell as it was.", "In our tests the cohesive energies of 22 transition metals missed by 0.4 eV per atom on average, and a compound carries its elements' errors in proportion.", "The states at the Fermi level are averaged over about 0.1 eV.", "A label such as Fe1 counts that element's sites, in the structure's order.", "The formation energy is relative to ferromagnetic bcc Fe and ferromagnetic fcc Ni.", "r²SCAN puts the magnetic metals Cr, Fe and Co too low in energy beside many of their compounds, so one that has been made can seem unstable, most of all where that element is among its competing phases. In our tests, the formation energies of CoSb, Co₂P, Zr₂Co, HfCo₂, FeGe, FeSi and Cr₃Si lay about 0.1 to 0.2 eV per atom above measured ones, but those of Pt's alloys with Cr or Fe (CrPt₃, FePt, FePt₃ and Fe₃Pt) lay about as far below.", "r²SCAN can give a metal moments that are too large, or that the real one lacks, and can choose the wrong order."], "structure": {"cell": {"a": 2.466, "b": 4.026, "c": 4.713, "beta": 100.17}, "sites": [["Fe", "1a", 0, 0, 0], ["Fe", "2n", 0.2473, 0.5, 0.7519], ["Ni", "1g", 0.5, 0, 0.5]], "relaxed_in": "r²SCAN", "before_relaxation": {"source": "a calculated one from the Alexandria database", "space_group": "P2/m", "cell": {"a": 2.467, "b": 4.03, "c": 4.744, "beta": 100.23}, "sites": [["Fe", "1a", 0, 0, 0], ["Fe", "2n", 0.2435, 0.5, 0.7532], ["Ni", "1g", 0.5, 0, 0.5]]}}, "values": {"formation_energy_eV_per_atom": -0.038, "energy_above_hull_meV_per_atom": 28, "cohesive_energy_eV_per_atom": 4.7, "band_gap_eV": 0.0, "states_at_fermi_level_per_eV_per_atom": 0.59, "unenhanced_sommerfeld_coefficient_mJ_per_K2_per_mol_of_atoms": 1.39, "density_g_per_cm3": 8.16, "volume_Å3_per_atom": 11.51, "magnetic_order": "ferromagnetic", "kind_of_order_is_decided_in_this_method": true, "net_moment_μB_per_formula_unit": 9.06, "dimensions_of_bonding": 3, "is_polar": false, "nearest_neighbours_Å": {"Fe–Fe": 2.45, "Fe–Ni": 2.46}, "neighbours": {"Fe1": "10 Fe (4 at 2.46, 2 at 2.47 and 4 at 2.85 Å) and 4 Ni (2 at 2.46 and 2 at 2.85 Å)", "Fe2": "10 Fe (6 at 2.45 to 2.47 and 4 at 2.82 to 2.87 Å) and 4 Ni (2 at 2.47 and 2 at 2.84 Å)", "Ni": "12 Fe (6 at 2.46 to 2.47 and 6 at 2.84 to 2.85 Å) and 2 Ni at 2.47 Å"}, "lowest_mixture_of_other_formulas": [{"formula": "Fe8Ni", "space_group": "I4/mmm", "share_of_atoms": 0.643, "formation_energy_eV_per_atom": -0.044, "structure_is_from": "Alexandria"}, {"formula": "FeNi", "space_group": "P4/mmm", "share_of_atoms": 0.357, "formation_energy_eV_per_atom": -0.105, "structure_is_from": "the Materials Project"}], "energy_above_that_mixture_meV_per_atom": 28}, "notes_on_the_results": {"notes": ["Another structure of this formula, one built by analogy with a form of Fe₃Co, in space group P4/mmm, lies 3 meV per atom below the crystal, which counts as a tie, and has nearly the same volume."]}, "run_times": {"relaxation_and_ground_state": ["The learned potential PET-OMat, first guess at the structure, which DFT may not use (4 atoms): 10 s on 4 vCPUs (AMD EPYC).", "r²SCAN single point, 18 runs: from 8 s (4 atoms, 200 k-points, spin-polarised) to 29 s (8 atoms, 336 k-points, spin-polarised, light settings) on 4 vCPUs (AMD EPYC), summing to 5.5 min.", "r²SCAN single point, 5 runs (8 atoms, spin-polarised): from 7 s (336 k-points, light settings) to 16 s (960 k-points) on 16 vCPUs (AMD EPYC), summing to 54 s.", "r²SCAN relaxation, 6 runs (spin-polarised): from 12 s (4 atoms, 832 k-points, 7 steps) to 41 s (4 atoms, 4,620 k-points, 6 steps) on 16 vCPUs (AMD EPYC), summing to 2.5 min.", "r²SCAN single point with band energies, 2 runs (4 atoms, 4,620 k-points, bands at 590 k-points, spin-polarised): 24 to 31 s each on 16 vCPUs (AMD EPYC).", "Together these used 91 vCPU-minutes."]}}